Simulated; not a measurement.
{"material": "amorphous Si₈₇B₁₃ oxynitride with 31% N", "family": "silicate glasses and oxynitrides", "design": {"base": "Si", "second": "B", "second_percent": 13, "third": null, "third_percent": 0, "fourth": null, "fourth_percent": 0, "nitrogen": 31}, "nominal_atomic_percent": {"B": 4.86, "N": 19.41, "O": 43.21, "Si": 32.52}, "method": "One cell of this glass, which learned potentials quenched from the melt and DFT then relaxed. One cell's values scatter about the glass's. Springs kept the hot anions from pairing. So fast a quench leaves more disorder than a real glass has, and the composition may really crystallise or unmix. VASP then calculated the cells in r²SCAN+rVV10 at one k-point, without spin. A learned potential proposes how the ions follow a strain or a field, and directions in which it slides are pinned. That can leave one cell's modulus a fifth too high. The moduli are Voigt's averages, an upper bound. Neighbours are counted within 1.32 times the cation's usual distance to its three nearest anions, and their means are over the cations. The mean bond length averages each kind of bond's median. The formation energy is from the elements' crystals and molecules, with no correction. The electrons' responses are plain r²SCAN's. The spectrum is of independent electrons on a finer mesh, with the empty bands raised by HSE06's shift. Tauc's line is fitted where α is 30,000 to 200,000 per cm, and no gap is given where it ends well below the cells' lowest transitions. The index is at 633 nm, from ε∞ in a finite field, with that spectrum's dispersion.", "check_against_measurements": {"summary": "Against measurements on dense films and bulk glasses of oxides and oxynitrides, this method's mean error, and its root-mean-square error in a change, were: density 1% low and 5% (45 cases); Young's modulus 18% low and 21% (29 cases); index 1% high and 3% (34 cases); dielectric constant κ 3% low and 37% (76 cases); Tauc gap 13% low and 23% (31 cases, and 1 with no value). Over amorphous materials of all sorts, they were 1% high and 2% for 50 bond lengths, and 1% high and 13% for 53 coordination numbers. No formation energy or thermal conductivity was compared.", "properties": {"density": {"bar": "met", "least_change_taken_as_resolved": "12%"}, "Young's modulus": {"bar": "missed, with an error in a change of 21% (23% among films), against a bar of 11% and 64% for predicting no change", "least_change_taken_as_resolved": "26%"}, "refractive index": {"bar": "missed, with an error in a change of 4.1% among films, against a bar of 3.5% and 19% for predicting no change", "least_change_taken_as_resolved": "7%"}, "dielectric constant κ": {"bar": "missed, with an error in a change of 37% (45% among films), against a bar of 15% and 90% for predicting no change", "least_change_taken_as_resolved": "57%"}, "Tauc gap": {"bar": "missed, with an error in a change of 23%, against a bar of 9% and 39% for predicting no change", "least_change_taken_as_resolved": "26%"}, "mean bond length": {"bar": "missed, with an error in a change of 2.7% among films, against a bar of 2% and 22% for predicting no change", "least_change_taken_as_resolved": "4%"}, "mean coordination number": {"bar": "missed, with an error in a change of 13% (15% among films), against a bar of 10% and 69% for predicting no change", "least_change_taken_as_resolved": "17%"}}}, "caution": "Some of these results are doubtful; see the notes after them.", "atoms_in_the_cell": {"B": 5, "N": 19, "O": 43, "Si": 32}, "density_g_per_cm3": 2.134, "youngs_modulus_gpa": 63.919, "mean_coordination": 3.784, "mean_bond_length_angstrom": 1.637, "formation_energy_ev_per_atom": -2.195, "static_dielectric_constant": 4.149, "refractive_index": 1.552, "tauc_gap_ev": 6.019, "bulk_modulus_gpa": 35.076, "shear_modulus_gpa": 26.716, "electronic_dielectric_constant": 2.369, "hse06_gap_between_levels_at_gamma_ev": 4.492, "failures": [], "structure_from_the_learned_potential": {"cubic_cell_side_angstrom": 11.439, "positions_angstrom": {"B": [[6.217, 9.122, 7.667], [5.497, 2.363, 2.152], [6.502, 7.085, 8.7], [5.744, 4.323, 5.933], [8.1, 9.601, 6.044]], "N": [[3.533, 7.305, 1.701], [6.354, 1.224, 10.298], [10.337, 7.507, 7.281], [0.568, 3.956, 11.139], [6.17, 8.499, 1.586], [8.924, 10.107, 2.361], [7.838, 9.063, 4.754], [5.314, 3.582, 1.85], [6.303, 3.2, 6.089], [0.753, 0.238, 4.69], [10.587, 8.68, 4.484], [6.712, 9.764, 6.629], [4.091, 8.15, 10.912], [0.676, 9.621, 6.794], [10.381, 10.732, 11.398], [10.283, 6.954, 9.713], [7.65, 10.266, 11.354], [8.353, 7.696, 2.484], [5.671, 8.343, 8.612]], "O": [[5.198, 5.499, 5.831], [3.379, 6.186, 4.101], [6.323, 4.037, 10.849], [0.633, 9.937, 9.405], [0.334, 5.092, 8.445], [2.224, 3.481, 8.956], [4.316, 5.381, 11.425], [8.515, 1.027, 1.077], [4.786, 3.715, 8.603], [3.786, 1.392, 9.241], [6.056, 6.355, 3.539], [5.196, 0.816, 6.915], [7.805, 7.224, 8.339], [1.823, 5.224, 1.983], [1.965, 9.225, 4.644], [7.414, 3.392, 8.769], [10.975, 6.19, 0.864], [0.329, 8.481, 0.062], [6.015, 5.876, 8.987], [5.727, 1.13, 2.529], [3.973, 0.838, 0.299], [10.888, 0.738, 2.283], [6.874, 0.89, 4.929], [2.87, 11.134, 6.367], [3.886, 10.071, 1.579], [5.086, 8.043, 5.178], [7.598, 1.194, 7.542], [9.137, 8.306, 0.109], [1.326, 7.507, 8.444], [6.709, 5.851, 1.148], [5.441, 10.36, 4.079], [2.148, 0.593, 2.28], [1.134, 7.332, 3.146], [1.831, 10.741, 0.042], [4.197, 1.208, 4.604], [3.059, 9.268, 8.481], [8.712, 1.095, 9.92], [4.803, 10.518, 9.933], [0.611, 9.923, 2.519], [9.293, 9.802, 6.599], [3.168, 2.364, 6.861], [1.911, 6.25, 11.044], [9.126, 9.362, 9.138]], "Si": [[1.544, 10.554, 5.574], [9.133, 9.796, 10.689], [2.929, 11.298, 1.09], [6.547, 1.583, 6.376], [2.471, 6.519, 2.775], [7.719, 0.554, 11.171], [9.727, 11.399, 1.5], [3.524, 2.732, 8.402], [4.495, 8.645, 1.148], [9.284, 7.821, 8.616], [0.911, 5.301, 0.611], [3.395, 6.701, 0.081], [1.441, 9.135, 8.258], [7.842, 9.123, 1.369], [0.472, 10.034, 11.021], [0.726, 8.794, 3.675], [6.147, 9.245, 4.992], [3.756, 1.015, 6.169], [4.285, 9.057, 9.514], [5.56, 0.534, 4.039], [4.868, 6.537, 4.594], [9.082, 8.832, 3.558], [5.635, 4.722, 0.691], [7.516, 1.781, 9.055], [6.143, 4.268, 9.286], [4.738, 0.655, 10.313], [1.014, 4.219, 9.629], [0.755, 0.098, 3.061], [6.83, 7.009, 2.268], [11.391, 6.677, 8.418], [10.654, 8.884, 6.235], [10.566, 7.404, 11.336]]}}, "structure_relaxed_by_dft": {"cubic_cell_side_angstrom": 11.406, "positions_angstrom": {"B": [[6.211, 9.13, 7.683], [5.463, 2.366, 2.155], [6.474, 7.061, 8.673], [5.761, 4.301, 5.897], [8.097, 9.588, 6.038]], "N": [[3.518, 7.281, 1.704], [6.344, 1.213, 10.244], [10.321, 7.485, 7.259], [0.554, 3.923, 11.132], [6.153, 8.475, 1.56], [8.911, 10.082, 2.353], [7.83, 9.029, 4.757], [5.229, 3.596, 1.917], [6.366, 3.198, 6.038], [0.776, 0.251, 4.68], [10.568, 8.673, 4.469], [6.704, 9.751, 6.63], [4.054, 8.119, 10.881], [0.699, 9.589, 6.766], [10.352, 10.713, 11.364], [10.25, 6.933, 9.692], [7.635, 10.252, 11.317], [8.318, 7.676, 2.479], [5.654, 8.314, 8.597]], "O": [[5.182, 5.469, 5.823], [3.342, 6.195, 4.13], [6.235, 3.959, 10.845], [0.626, 9.88, 9.381], [0.323, 5.057, 8.428], [2.14, 3.373, 8.913], [4.25, 5.338, 11.397], [8.479, 1.035, 1.087], [4.72, 3.729, 8.578], [3.783, 1.36, 9.167], [6.003, 6.364, 3.519], [5.225, 0.826, 6.878], [7.771, 7.202, 8.263], [1.814, 5.202, 1.997], [1.985, 9.217, 4.608], [7.363, 3.399, 8.746], [10.913, 6.157, 0.886], [0.31, 8.457, 0.089], [6.0, 5.859, 9.009], [5.731, 1.12, 2.486], [3.972, 0.858, 0.283], [10.868, 0.772, 2.275], [6.896, 0.866, 4.887], [2.907, 11.097, 6.343], [3.878, 10.053, 1.569], [5.082, 8.016, 5.22], [7.628, 1.197, 7.508], [9.09, 8.281, 0.112], [1.336, 7.464, 8.421], [6.65, 5.824, 1.126], [5.443, 10.31, 4.05], [2.158, 0.623, 2.269], [1.119, 7.328, 3.118], [1.833, 10.715, 0.035], [4.221, 1.202, 4.565], [3.062, 9.244, 8.441], [8.711, 1.138, 9.902], [4.799, 10.475, 9.92], [0.617, 9.924, 2.503], [9.295, 9.793, 6.585], [3.179, 2.364, 6.802], [1.86, 6.249, 11.034], [9.081, 9.324, 9.106]], "Si": [[1.571, 10.532, 5.56], [9.105, 9.772, 10.65], [2.931, 11.287, 1.077], [6.584, 1.582, 6.331], [2.457, 6.501, 2.78], [7.703, 0.571, 11.133], [9.703, 11.384, 1.506], [3.487, 2.712, 8.359], [4.478, 8.618, 1.143], [9.248, 7.785, 8.577], [0.888, 5.268, 0.631], [3.356, 6.676, 0.087], [1.446, 9.095, 8.229], [7.819, 9.104, 1.359], [0.47, 10.006, 10.996], [0.727, 8.786, 3.658], [6.146, 9.216, 5.002], [3.785, 1.015, 6.132], [4.273, 9.022, 9.489], [5.579, 0.516, 3.997], [4.844, 6.524, 4.609], [9.055, 8.809, 3.546], [5.567, 4.683, 0.711], [7.508, 1.791, 9.016], [6.083, 4.25, 9.286], [4.731, 0.652, 10.262], [0.968, 4.152, 9.608], [0.769, 0.128, 3.05], [6.802, 6.984, 2.241], [11.36, 6.646, 8.401], [10.638, 8.862, 6.218], [10.521, 7.371, 11.321]]}}, "notes_on_the_results": {"known_limit": "Over the 6 cells of amorphous Si₈₇B₁₃ oxynitride with 31% N, 6 of the 29 B atoms have only two neighbours. The learned potential's fast quench often leaves such atoms, so boron's coordination here, and the properties that depend on it, needn't be a real glass's."}, "run_times": ["melt and quench on the learned potential PET-MAD-S 1.6, 6 runs (96 to 102 atoms): 3,687 to 8,559 s each on 4 vCPUs (AMD EPYC, Intel Xeon).", "r²SCAN+rVV10 relaxation in VASP, 6 runs (96 to 102 atoms): 210 to 412 s each on 16 vCPUs (AMD EPYC, Intel Xeon).", "r²SCAN response to a field in VASP, 4 runs (99 to 102 atoms): 653 to 854 s each on 16 vCPUs (Intel Xeon).", "r²SCAN+rVV10 force constants in VASP, 4 runs (99 to 102 atoms): 347 to 502 s each on 16 vCPUs (AMD EPYC, Intel Xeon).", "r²SCAN+rVV10 elastic constants in VASP, 6 runs (96 to 102 atoms): 487 to 1,178 s each on 16 vCPUs (AMD EPYC, Intel Xeon).", "HSE06 levels in VASP, 4 runs (99 to 102 atoms): 84 to 120 s each on 16 vCPUs (Intel Xeon).", "r²SCAN optical spectrum in VASP, 4 runs (99 to 102 atoms): 360 to 635 s each on 16 vCPUs (AMD EPYC, Intel Xeon).", "r²SCAN response to a field in VASP (again, by damped steps, as the Born charges had missed their sum rule), 2 runs (99 atoms): 1,959 to 2,330 s each on 16 vCPUs (AMD EPYC)."]}